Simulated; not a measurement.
{"formula": "Zr3Co2Si4", "space_group": "C2/m", "property": "Bader charges", "method": {"name": "r²SCAN, with Bader's analysis of the density", "program": "our DFT code", "known_error": "In our tests on over 100 crystals, our DFT code's and VASP's mean charges of an element differed by 0.01 e in the median, and by about 0.3 e at most, in perchlorates, where our DFT code's match a calculation with all the electrons."}, "notes": ["Sites are numbered by element in the order of the structure's list, and are given only where an element's atoms differ by 0.05 e or more.", "A Bader charge is not an oxidation state: in a salt it's usually smaller, and in an alloy it also counts how the atoms share the space.", "Our own script averages the atoms' charges, and gives any maximum of the density on a bond between two like atoms of a non-metal or metalloid to those atoms.", "Electrons between the atoms, as in an electride, count as an atom's unless the density has a maximum there.", "The remaining notes are on the crystal's structure and ground state.", "r²SCAN puts the magnetic metals Cr, Fe and Co too low in energy beside many of their compounds, so one that has been made can seem unstable, most of all where that element is among its competing phases.", "r²SCAN can give a metal moments that are too large, or that the real one lacks, and can choose the wrong order."], "structure": {"cell": {"a": 9.833, "b": 3.914, "c": 7.548, "beta": 108.15}, "sites": [["Zr", "2a", 0, 0, 0], ["Zr", "4i", 0.3745, 0, 0.3055], ["Co", "4i", 0.3145, 0, 0.6405], ["Si", "4i", 0.0906, 0, 0.4075], ["Si", "4i", 0.2839, 0, 0.9254]], "relaxed_in": "r²SCAN", "starting_structure": "a calculated one from the Alexandria database"}, "values": {"mean_charges_e": {"Zr": 1.53, "Co": -0.74, "Si": -0.78}, "charges_of_unlike_sites_e": {"Zr1": 1.49, "Zr2": 1.56, "Si1": -0.62, "Si2": -0.94}, "mean_basin_volumes_Å3": {"Zr": 13.9, "Co": 13.7, "Si": 17.2}}, "ground_state": {"method": "r²SCAN", "program": "our DFT code", "energy_above_hull_meV_per_atom": 40, "magnetic_order": "antiferromagnetic"}, "run_times": {"this_property": ["Our DFT code, r²SCAN single point with Bader charges (18 atoms, 384 k-points, spin-polarised): 64 s on 16 vCPUs (AMD EPYC)."]}}